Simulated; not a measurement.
{"formula": "Sm3OsO7", "space_group": "Cmcm", "property": "refractive index and optical absorption", "method": {"name": "r²SCAN by independent particles, moved to HSE06's gap, without excitons, local fields, phonons or spin–orbit coupling", "program": "our DFT code", "known_error": "We have no test on magnets or with 4f electrons held in the core, and in our tests on 54 other crystals with direct gaps over 1.2 eV, it missed the refractive index measured below the gap by 3% on average."}, "notes": ["In a magnet one shift for all transitions is crude, and those within an ion's own shell, which colour many such crystals, are missing. If p, d or f levels of Os form a band edge, spin–orbit coupling mixes them, which can brighten a weak or forbidden transition, though not one that parity forbids, and can shrink the spread between polarisations. The 4f electrons of Sm are held in the core, so every transition from or to them is missing, and the real crystal can absorb light below these onsets.", "Spin–orbit coupling, which is left out, may change the gap and this spectrum.", "Spin–orbit coupling, which is left out, may lower the onsets.", "The onsets share the error of HSE06's gap. In our one test on a magnet of a 4d or 5d metal HSE06's gap was about 2 eV wider than the measured one, and in 44 magnetic insulators of 3d metals it missed by 0.7 eV on average.", "The remaining notes are on the crystal's structure and ground state.", "Sm is calculated as trivalent, with its 4f electrons held in the core, so their moment and levels are left out. Its PAW file is pslibrary's, regenerated with an added f projector that was set by agreement with VASP.", "Sm's empty 4f level may really lie below the conduction band, and narrow the gap.", "With spin–orbit coupling a gap in r²SCAN is usually too narrow, so it needn't be nearer the real one than the gap without.", "The ground state's values with spin–orbit coupling are our DFT code's without it, plus the changes that VASP finds in r²SCAN, since our DFT code can't add it with our PAW files that hold 4f electrons in the core.", "The magnetic orders were compared without spin–orbit coupling, which is strong on Os, and can change which is lowest.", "r²SCAN can choose the wrong magnetic order, or give one to a crystal that really has none."], "caution": "Some of these results are doubtful; see the notes after them.", "values": {"refractive_index_at_long_wavelengths": 2.22, "electronic_permittivity": 4.91, "refractive_index_at_589_nm": 2.35, "refractive_index_at_589_nm_by_polarisation": {"along a": 2.26, "along b": 2.29, "along c": 2.48}, "birefringence_at_long_wavelengths": 0.101, "birefringence_at_589_nm": 0.214, "abbe_number": null, "onset_of_direct_absorption_at_1_per_μm_eV": 2.64, "onset_above_band_gap_eV": 0.14, "onset_of_direct_absorption_at_10_per_μm_eV": 2.94, "direct_absorption_at_589_nm_per_μm": 0, "efficiency_of_an_ideal_solar_cell_0.5_μm_thick_by_direct_absorption_percent": 8.5}, "structure": {"cell": {"a": 10.755, "b": 7.398, "c": 7.473}, "sites": [["Sm", "4a", 0, 0, 0], ["Sm", "8g", 0.2252, 0.3, 0.25], ["Os", "4b", 0, 0.5, 0], ["O", "4c", 0, 0.424, 0.25], ["O", "8g", 0.1321, 0.0251, 0.25], ["O", "16h", 0.126, 0.3114, 0.5367]], "relaxed_in": "r²SCAN", "starting_structure": "a measured one from the Crystallography Open Database"}, "ground_state": {"method": "r²SCAN", "program": "our DFT code", "energy_above_hull_meV_per_atom": 5, "magnetic_order_without_4f_moments": "antiferromagnetic"}, "notes_on_the_results": {"notes": ["Every transition is moved up by 1.23 eV, which makes the least direct gap 2.54 eV, as in HSE06. The band gap in HSE06 is 2.50 eV, and without phonons nothing is absorbed between the two.", "The transition across r²SCAN's least direct gap is forbidden or nearly so: its Kane energy 2|p|²/m is under 0.01 eV. No transition at that point up to 3.0 eV higher has a mean Kane energy of 1 eV.", "Some polarisation reaches 1 per μm at 2.62 eV, and at 2.72 eV all of them do, a spread of 0.09 eV. By axis, it is first reached at 2.63 eV along a, 2.65 eV along b and 2.65 eV along c.", "Up to 10 eV, the mean ε₂, smoothed, has peaks of 4.4 at 3.1 eV, 3.8 at 4.8 eV and 6.5 at 9.5 eV.", "The mean index rises by 0.1895 from 656 to 486 nm, for an Abbe number of 7.1, which doesn't count, since the crystal absorbs at or near those wavelengths.", "Sunlight (AM1.5G) offers 6.1 mA/cm² above the band gap of 2.50 eV, of which a film 500 nm thick on a mirror, with no reflection at its front, absorbs 4.2. With only the radiative loss of a perfect absorber with that gap, a film's efficiency would be 8.5%.", "The order of its spins splits polarisations that the given structure makes alike, so the spread of the onsets is unsure, and the birefringence may owe something to that order.", "The remaining notes are on the crystal's structure and ground state.", "The crystal lies 5 meV per atom above another structure of this formula, in space group Pna2_1.", "The ground state's band edges weren't searched for again with spin–orbit coupling, so its gap with that may be too wide.", "Without a U, the gap in r²SCAN of a compound with moments on an open d shell can be several times too narrow."]}, "run_times": {"this_property": ["Our DFT code, HSE06 single point with band energies (44 atoms, 18 k-points, bands at 7 k-points, spin-polarised): 19 min on 32 vCPUs (AMD EPYC).", "Our DFT code, r²SCAN single point with independent-particle optics, 2 runs (44 atoms, 75 k-points, spin-polarised): 68 s (1 k-point for the optics, 136 empty bands) and 43 min (209 empty bands) on 16 vCPUs (AMD EPYC).", "Together these used 22 vCPU-hours."]}}